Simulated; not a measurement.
{"series": "Loss of OSiH3 from M(NMe2)3(OSiH3) as a radical, in the gas", "what_changes": "the central atom, M", "about": "These values are gathered from the members' own records, and the series may have further members that aren't given here. A pair of members is compared in the methods that have both. The methods disagree on it if two put it in opposite orders, each by more than any stated margin, and it's otherwise too close to tell if one is within that margin. Signs are counted likewise. A percentage is null where the mean size is within the margin. Agreement between methods doesn't show that they're right.", "quantities": [{"quantity": "the reaction's enthalpy at 298 K, in kJ/mol", "methods_and_checks": [{"for": ["Ti(NMe2)3(OSiH3)", "Zr(NMe2)3(OSiH3)", "Hf(NMe2)3(OSiH3)"], "about": "Single points, in Gaussian bases, on PBE0-D3(BJ) structures, with shared vibrational and spin–orbit terms. CCSD(T) is in a triple-zeta basis, with MP2's correction to quadruple zeta. A member may never have been made. The check that follows covers only the members that are marked as within it. On 30 measured transition metals' bond enthalpies (nearly all to F, Cl or methyl, and none of them to Zr or Hf), ωB97M-V is off by a mean of 18 kJ/mol (4.8%), and passes the marks that were set beforehand."}, {"for": ["Si(NMe2)3(OSiH3)"], "about": "Single points, in Gaussian bases, on PBE0-D3(BJ) structures, with shared vibrational and spin–orbit terms. CCSD(T) is in a triple-zeta basis, with MP2's correction to quadruple zeta. A member may never have been made. The check that follows covers only the members that are marked as within it. On 36 measured main-group bond enthalpies (nearly all to H, halogens or alkyls, and none of them to Ga or In), ωB97M-V is off by a mean of 10 kJ/mol (3.1%), and passes the marks that were set beforehand."}], "members": [{"member": "Ti(NMe2)3(OSiH3)", "note": "ωB97M-V's reaction energy is 36 kJ/mol below CCSD(T)'s 553 (both electronic), so the main value is unsure.", "ωB97M-V": 505.6, "PBE0-D3(BJ)": 502.5, "r²SCAN-D4": 518.4, "ωB97M(2)": 532.6, "CCSD(T)": 542.0}, {"member": "Zr(NMe2)3(OSiH3)", "ωB97M-V": 566.7, "PBE0-D3(BJ)": 545.0, "r²SCAN-D4": 541.7, "ωB97M(2)": 570.3, "CCSD(T)": 571.3}, {"member": "Hf(NMe2)3(OSiH3)", "ωB97M-V": 590.7, "PBE0-D3(BJ)": 567.3, "r²SCAN-D4": 564.5, "ωB97M(2)": 594.3, "CCSD(T)": 600.0}, {"member": "Si(NMe2)3(OSiH3)", "ωB97M-V": 589.3, "PBE0-D3(BJ)": 556.4, "r²SCAN-D4": 548.1, "ωB97M(2)": 587.9, "CCSD(T)": 590.8}], "agreement": {"margin": 4.0, "all methods": {"on_each_member's_sign": {"agree": 4, "disagree": 0}, "on_each_pair's_order": {"agree": 5, "disagree": 0, "too_close_to_tell": 1}}, "PBE0-D3(BJ) against ωB97M-V": {"on_each_member's_sign": {"agree": 4, "disagree": 0}, "on_each_pair's_order": {"agree": 5, "disagree": 0, "too_close_to_tell": 1}, "mean_difference": -20.3, "mean_absolute_difference_as_percent_of_the_mean_size": 3.6, "mean_absolute_difference_in_changes_between_members_as_percent_of_their_mean_size": 32.8}, "r²SCAN-D4 against ωB97M-V": {"on_each_member's_sign": {"agree": 4, "disagree": 0}, "on_each_pair's_order": {"agree": 5, "disagree": 0, "too_close_to_tell": 1}, "mean_difference": -19.9, "mean_absolute_difference_as_percent_of_the_mean_size": 4.7, "mean_absolute_difference_in_changes_between_members_as_percent_of_their_mean_size": 58.7}, "ωB97M(2) against ωB97M-V": {"on_each_member's_sign": {"agree": 4, "disagree": 0}, "on_each_pair's_order": {"agree": 5, "disagree": 0, "too_close_to_tell": 1}, "mean_difference": 8.2, "mean_absolute_difference_as_percent_of_the_mean_size": 1.6, "mean_absolute_difference_in_changes_between_members_as_percent_of_their_mean_size": 30.7}, "CCSD(T) against ωB97M-V": {"on_each_member's_sign": {"agree": 4, "disagree": 0}, "on_each_pair's_order": {"agree": 5, "disagree": 0, "too_close_to_tell": 1}, "mean_difference": 12.9, "mean_absolute_difference_as_percent_of_the_mean_size": 2.3, "mean_absolute_difference_in_changes_between_members_as_percent_of_their_mean_size": 39.4}}}, {"quantity": "the length of the bond that breaks, in Å", "methods_and_checks": ["Relaxed in PBE0-D3(BJ), in the DFT code. On 33 measured gas-phase bond lengths, PBE0-D3(BJ) is off by a mean of 0.009 Å (0.5%), and passes the marks that were set beforehand."], "members": [{"member": "Ti(NMe2)3(OSiH3)", "PBE0-D3(BJ)": 1.843}, {"member": "Zr(NMe2)3(OSiH3)", "PBE0-D3(BJ)": 1.986}, {"member": "Hf(NMe2)3(OSiH3)", "PBE0-D3(BJ)": 1.967}, {"member": "Si(NMe2)3(OSiH3)", "PBE0-D3(BJ)": 1.648}]}]}